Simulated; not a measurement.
{"formula": "SrPd5Sb3", "space_group": "Cmcm", "property": "Bader charges", "method": {"name": "r²SCAN, with Bader's analysis of the density", "program": "our DFT code", "known_error": "In our tests on over 100 crystals, our DFT code's and VASP's mean charges of an element differed by 0.01 e in the median, and by about 0.3 e at most, in perchlorates, where our DFT code's match a calculation with all the electrons."}, "notes": ["Sites are numbered by element in the order of the structure's list, and are given only where an element's atoms differ by 0.05 e or more.", "A Bader charge is not an oxidation state: in a salt it's usually smaller, and in an alloy it also counts how the atoms share the space.", "Our own script averages the atoms' charges, and gives any maximum of the density on a bond between two like atoms of a non-metal or metalloid to those atoms.", "Electrons between the atoms, as in an electride, count as an atom's unless the density has a maximum there.", "The values leave out spin–orbit coupling."], "values": {"mean_charges_e": {"Sr": 1.47, "Pd": -0.4, "Sb": 0.17}, "charges_of_unlike_sites_e": {"Pd1": -0.29, "Pd2": -0.43, "Pd3": -0.41}, "mean_basin_volumes_Å3": {"Sr": 21.3, "Pd": 19.8, "Sb": 23.6}}, "structure": {"cell": {"a": 4.172, "b": 13.823, "c": 13.268}, "sites": [["Sr", "4c", 0, 0.1635, 0.25], ["Pd", "4a", 0, 0, 0], ["Pd", "8f", 0, 0.1937, 0.5695], ["Pd", "8f", 0, 0.4559, 0.1451], ["Sb", "4c", 0, 0.888, 0.25], ["Sb", "8f", 0, 0.378, 0.542]], "relaxed_in": "r²SCAN", "starting_structure": "a calculated one from the Alexandria database"}, "ground_state": {"method": "r²SCAN", "program": "our DFT code", "energy_above_hull_meV_per_atom": 17, "magnetic_order": "none"}, "run_times": {"this_property": ["Our DFT code, r²SCAN single point with Bader charges (18 atoms, 240 k-points): 39 s on 16 vCPUs (Intel Xeon)."]}}